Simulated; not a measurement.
{"reaction": "GaCl2 → GaCl + Cl", "what": "Loss of Cl from gallium dichloride as a radical, in the gas", "about": "Each species is calculated as one uncharged molecule in vacuum, in its lowest form found, whatever its form in a real solid, liquid or vapour. Molecules are chosen to fill series, and some have never been made.", "series": ["Loss of Cl from MCl2 as a radical, in the gas", "Loss of X from GaX2 as a radical, in the gas", "Loss of Cl from GaClₙ as a radical, in the gas"], "method": {"program": "The DFT code, in Gaussian basis sets, with all electrons and scalar relativity (X2C).", "structures": "Shapes, conformers and spins were searched with the learned potential OrbMol-v2. The lowest few of each spin were then relaxed in PBE0-D3(BJ), which also gave the harmonic vibrations. That used x2c-TZVPPall on C and H, and the energies' basis on other atoms.", "energies": "Single points on those structures, each with a search for lower electronic states, in x2c-TZVPPall (quadruple zeta from K on) with added diffuse functions, and with no counterpoise correction. Open shells are unrestricted, and so is a singlet where that lowers it. Each species has the spin that is lowest in ωB97M-V, which is the main method. ωB97M(2) is a double hybrid.", "CCSD(T)": "On restricted Hartree–Fock orbitals, in x2c-TZVPPall, plus MP2's change on going to x2c-QZVPPall with added diffuse functions. Hf to Hg instead have cc-pwCVTZ-PP and cc-pwCVQZ-PP, with core potentials. The valence is correlated, with any shells just under it, and the rest is frozen. It isn't extrapolated to a complete basis.", "thermal_terms": "An ideal gas at 1 bar, of rigid rotors with PBE0-D3(BJ)'s unscaled harmonic vibrations. The entropy of modes under about 100 cm⁻¹ is damped by Grimme's formula. Only one conformer counts, so entropies and free energies of floppy molecules are rough. All the methods share these terms, and the spin–orbit shift.", "charges_and_bond_orders": "Intrinsic charges and spin populations come from the DFT code's own form of intrinsic atomic orbitals, and bond orders are Wiberg–Mayer indices in similar orbitals.", "spin_orbit_coupling": "Only degenerate radicals' first-order lowering is counted, from their PBE0 orbitals, or for a free atom from the DFT code's built-in PBE atom."}, "check_against_measurements": "This reaction counts as unchecked, as the check had too few cases like it. On 36 measured main-group bond enthalpies (nearly all to H, halogens or alkyls, and none of them to Ga or In), ωB97M-V is off by a mean of 10 kJ/mol (3.1%), and passes the marks that were set beforehand.", "check_of_the_search": "Of 139 random reactions that were searched again, with 2.5 times the effort and other random starts, 0 of 263 species and 2 of 32 saddles came out over 4 kJ/mol lower. The largest fall in a barrier was 41 kJ/mol (13%). The reaction enthalpies moved by a mean of 0.1 kJ/mol (0.04%). That leaves out 1 whose repeat hadn't ended.", "products_less_reactants": {"enthalpy_at_298_K_kJ_per_mol": {"ωB97M-V": 192.6, "PBE0-D3(BJ)": 205.9, "r²SCAN-D4": 218.3, "ωB97M(2)": 193.1, "CCSD(T)": 181.0}, "agreement": "The 5 values agree on its sign. They span 37 kJ/mol, or 19% of ωB97M-V's.", "its_parts_kJ_per_mol": {"ωB97M-V electronic energy": 197.0, "spin–orbit shift": -3.7, "PBE0-D3(BJ) zero-point energy": -3.2, "heating to 298 K": 2.4}, "PBE0-D3(BJ)_entropy_at_298_K_J_per_mol_K": 103, "ωB97M-V_Gibbs_energy_at_1_bar_kJ_per_mol": {"298 K": 162, "500 K": 140, "700 K": 119}, "D3(BJ)_dispersion's_part_of_PBE0's_value_kJ_per_mol": 3.5}, "the_broken_bond_in_PBE0-D3(BJ)": {"ligand": "Cl", "distances_Å": {"Ga–Cl": 2.154}, "bond_order": 1.04, "relaxed_force_constant_N_per_m": 208, "ligand's_intrinsic_charge_e": -0.29, "ligand's_Bader_charge_e": -0.55, "electronic_energy_to_part_the_unrelaxed_fragments_kJ_per_mol": 211, "their_relaxation_afterwards_kJ_per_mol": {"the rest": -2, "the ligand": 0}}, "ceilings_on_the_rate": {"method": "A rough ceiling, as no path was searched: the equilibrium constant, times the rate at which the two products would rejoin if every collision of hard spheres 5 Å across did so, and at most kT/h. A barrier to rejoining, a change of spin or the need to line up makes the real rate lower, perhaps by powers of ten. It's the forward rate alone, in the high-pressure limit, so a small molecule at a reactor's pressure can be far slower, and a surface far faster. The rates aren't checked against measurements, and an error of 10 kJ/mol changes one 8-fold at 300 °C. The methods share their entropies, whose error can be tenfold too, and isn't in the spread.", "200 °C": {"log10_of_the_rate_per_s": {"ωB97M-V": -5.9, "PBE0-D3(BJ)": -7.4, "r²SCAN-D4": -8.8, "ωB97M(2)": -6.0, "CCSD(T)": -4.7}, "spread_across_methods_in_powers_of_ten": 4.1, "in_ωB97M-V": {"set_by": "the products' parting", "ΔH_kJ_per_mol": 193, "log10_of_the_prefactor_of_exp(−ΔH/RT)_per_s": 15.4}}, "300 °C": {"log10_of_the_rate_per_s": {"ωB97M-V": -2.2, "PBE0-D3(BJ)": -3.5, "r²SCAN-D4": -4.6, "ωB97M(2)": -2.3, "CCSD(T)": -1.2}, "spread_across_methods_in_powers_of_ten": 3.4, "in_ωB97M-V": {"set_by": "the products' parting", "ΔH_kJ_per_mol": 193, "log10_of_the_prefactor_of_exp(−ΔH/RT)_per_s": 15.4}}, "400 °C": {"log10_of_the_rate_per_s": {"ωB97M-V": 0.4, "PBE0-D3(BJ)": -0.7, "r²SCAN-D4": -1.6, "ωB97M(2)": 0.3, "CCSD(T)": 1.3}, "spread_across_methods_in_powers_of_ten": 2.9, "in_ωB97M-V": {"set_by": "the products' parting", "ΔH_kJ_per_mol": 194, "log10_of_the_prefactor_of_exp(−ΔH/RT)_per_s": 15.4}}}, "species": [{"species": "GaCl2", "name": "gallium dichloride", "formula": "Cl2Ga", "spin": "doublet", "⟨S²⟩_in_ωB97M-V": 0.754, "starts_relaxed": {"by the learned potential": 8, "by DFT, until clearly higher": 3}, "in_PBE0-D3(BJ)": {"bonds_to_the_centre": [{"ligand": "Cl", "count": 2, "distances_Å": {"Ga–Cl": 2.154}, "bond_order": 1.04, "relaxed_force_constant_N_per_m": 208, "ligand's_intrinsic_charge_e": -0.29}], "angles_degrees": {"Cl–Ga–Cl": [119]}, "centre's_charge_e": {"intrinsic": 0.58, "Bader": 1.1}, "centre's_intrinsic_spin_population": 0.69, "dipole_moment_D": 1.74, "highest_filled_level_eV": -7.15, "orbital_gap_eV": 2.98, "zero_point_energy_kJ_per_mol": 5.3, "entropy_at_298_K_J_per_mol_K": 302, "strongest_harmonic_infrared_bands_[cm⁻¹,km/mol]": [[113, 4], [363, 22], [412, 102]], "atoms_Å": "Ga 0.000 0.000 0.000; Cl -2.016 -0.518 0.554; Cl 1.107 -1.304 -1.309"}}, {"species": "GaCl", "name": "gallium monochloride", "formula": "ClGa", "spin": "singlet", "spins_tried": ["singlet", "triplet"], "starts_relaxed": {"by the learned potential": 14, "by DFT, until clearly higher": 2}, "in_PBE0-D3(BJ)": {"bonds_to_the_centre": [{"ligand": "Cl", "count": 1, "distances_Å": {"Ga–Cl": 2.215}, "bond_order": 1.07, "relaxed_force_constant_N_per_m": 175, "ligand's_intrinsic_charge_e": -0.38}], "centre's_charge_e": {"intrinsic": 0.38, "Bader": 0.66}, "dipole_moment_D": 2.53, "highest_filled_level_eV": -7.59, "orbital_gap_eV": 5.9, "zero_point_energy_kJ_per_mol": 2.1, "entropy_at_298_K_J_per_mol_K": 240, "strongest_harmonic_infrared_bands_[cm⁻¹,km/mol]": [[355, 96]], "atoms_Å": "Ga 0.000 0.000 0.000; Cl -0.992 1.122 1.631"}}, {"species": "Cl", "name": "chlorine atom", "formula": "Cl", "smiles": "[Cl]", "spin": "doublet", "⟨S²⟩_in_ωB97M-V": 0.752}], "run_times": ["search over shapes, conformers and spins, with the learned potential OrbMol-v2, 2 runs (2 to 3 atoms): 9 to 12 s each on 4 vCPUs (AMD EPYC, Intel Xeon).", "PBE0-D3(BJ) relaxations and vibrations, in the DFT code, 3 runs (1 to 3 atoms): 5 to 71 s each on 4 vCPUs (AMD EPYC, Intel Xeon).", "single points in four functionals, with PBE0's charges and bond orders, in the DFT code, 3 runs (1 to 3 atoms): 7 to 21 s each on 4 vCPUs (AMD EPYC, Intel Xeon).", "CCSD(T) in a triple-zeta basis, and MP2 in a quadruple-zeta one, in the DFT code, 3 runs (1 to 3 atoms): 4 to 15 s each on 4 vCPUs (AMD EPYC).", "PBE0-D3(BJ) single points of the two unrelaxed fragments, in the DFT code (2 atoms): 5 s on 4 vCPUs (AMD EPYC)."]}